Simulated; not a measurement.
{"formula": "Ac2HgPuO8", "space_group": "P2/m", "property": "effective masses", "method": {"name": "r²SCAN without spin–orbit coupling or phonons, as the bare bands' conductivity masses, averaged over each edge's carriers at 300 K", "program": "The DFT code and BoltzTraP2 26.3.1"}, "notes": ["A carrier's mass is the harmonic mean over directions.", "The distance to the next band is the least at one k-point, among the states within 0.1 eV of the edge.", "The moments are held in their order, which a real crystal may have lost at 300 K. Another order, even of nearly the same energy, can halve or double a heavy mass.", "Values are capped at 50 mₑ. A heavier mass is only rough, and the interpolation's noise can make it far too light.", "In reality an actinide's 5f bands are much changed by spin–orbit coupling and by correlation, which are left out, so the figures for any edge that is made of them are only a rough guide.", "The remaining notes are on the crystal's structure and ground state.", "A partly filled 5f shell has several states in r²SCAN, and a calculation can end in one that is up to 0.1 eV per atom above the lowest, with another gap and another ranking of the magnetic orders.", "r²SCAN puts the filled 5f levels of plutonium too high and the empty ones too low, so the real gap may be much wider than r²SCAN's, as it was by 1.5 to 2 eV in our tests of three dioxides.", "r²SCAN can choose the wrong magnetic order, or give one to a crystal that really has none."], "caution": "Some of these results are doubtful; see the notes after them.", "values": {"electron_mass_mₑ": 24, "electron_masses_by_direction_mₑ": {"at 6° from a": 10, "at 6° from the normal to the ab plane": "over 50", "along b": "over 50"}, "electron_density_of_states_mass_mₑ": 15, "effective_density_of_conduction_states_at_300_K_per_cm3": 1.5e+21, "distance_to_the_next_conduction_band_of_its_spin_eV": 0.51, "hole_mass_mₑ": 4.7, "hole_masses_by_direction_mₑ": {"at 10° from the normal to the ab plane": 2.5, "at 10° from a": 5.5, "along b": 16}, "hole_density_of_states_mass_mₑ": 5.3, "effective_density_of_valence_states_at_300_K_per_cm3": 3e+20, "distance_to_the_next_valence_band_of_its_spin_eV": 0.0}, "structure": {"cell": {"a": 4.436, "b": 8.219, "c": 5.46, "beta": 97.47}, "sites": [["Hg", "1a", 0, 0, 0], ["Ac", "2l", 0.5, 0.2496, 0.5], ["Pu", "1b", 0, 0.5, 0], ["O", "2m", 0.3286, 0, 0.2805], ["O", "2n", 0.397, 0.5, 0.2131], ["O", "4o", 0.0745, 0.3221, 0.773]], "relaxed_in": "r²SCAN", "starting_structure": "a calculated one from the Alexandria database"}, "ground_state": {"method": "r²SCAN", "program": "dft", "energy_above_hull_meV_per_atom": 92, "magnetic_order": "antiferromagnetic"}, "notes_on_the_results": {"notes": ["Electrons: 10.4 mₑ at 6° from a, 65 at 6° from the normal to the ab plane and 81 along b, with a harmonic mean of 24.2. Their density-of-states mass, with all bands and valleys, is 15.2 mₑ. At the edge's own wavevector, the next band of its spin lies 0.55 eV higher. Among the states within 0.1 eV of the edge, that vertical distance falls to about 0.51 eV.", "The gap of these bands, 0.35 eV, is well under HSE06's, 1.76, so their edges may be other states than the real ones, or have other shapes.", "The magnetic cell is twice as large as the crystal's primitive cell. That folds the bands, so the next band can be the same one, brought from another wavevector.", "The remaining notes are on the crystal's structure and ground state.", "The ground state's moments on plutonium are the spins alone, without the orbital moments that spin–orbit coupling brings. The real moments on plutonium, and their order, may be quite different, or they may vanish."], "on_the_method": {"known_error": "We have no test on magnets or on bands as narrow as its electrons' and holes', whose masses depend strongly on the functional, and whose real carriers often hop as small polarons."}}, "run_times": {"this_property": ["r²SCAN single point with band energies, 5 runs (24 atoms, 90 k-points, spin-polarised): from 83 s (bands at 50 k-points) to 7.2 min (bands at 320 k-points) on 16 vCPUs (Intel Xeon), summing to 19 min.", "BoltzTraP2, band interpolation and Boltzmann transport (24 atoms, 16 bands, 565 irreducible k-points): 5 s on 4 vCPUs (AMD EPYC).", "Together these used 5.1 vCPU-hours."]}}